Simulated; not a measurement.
{"formula": "Nb3Sb2Te5", "space_group": "I-43m", "property": "doping limits", "method": {"name": "r²SCAN supercells of the charged native defects, at one k-point, corrected for their size, and set against HSE06's band edges", "program": "VASP 6.6.1, with our DFT code for the band edges and the permittivity, and pydefect 0.10.1 for the correction", "known_error": "Where two crystals' limits differed by 0.75 eV or more, the one with the lower value had reached the higher measured carrier density in 26 of 26 p-type pairs, mostly against three oxides, and 36 of 47 n-type ones, and in wide gaps the limits can be too hopeful by 0.7 eV or more."}, "notes": ["A limit is the Fermi level at which the first of these native defects costs nothing, and says nothing of whether a dopant dissolves or is shallow."], "caution": "Some of these results are doubtful; see the notes after them.", "values": {"host_band_gap_eV": 1.25, "p_type_limit_above_valence_band_eV": 0.4, "n_type_limit_below_conduction_band_eV": 0.57, "growth_for_these_limits": "the only one that competing phases leave"}, "structure": {"cell": {"a": 9.892}, "sites": [["Nb", "12e", 0.3429, 0, 0], ["Sb", "8c", 0.1659, 0.1659, 0.1659], ["Te", "8c", 0.3368, 0.3368, 0.3368], ["Te", "12d", 0.25, 0.5, 0]], "relaxed_in": "r²SCAN", "starting_structure": "a calculated one from the Materials Project"}, "ground_state": {"method": "r²SCAN", "program": "our DFT code", "energy_above_hull_meV_per_atom": 6, "magnetic_order": "none"}, "notes_on_the_results": {"notes": ["The limits are from vacancies of Nb, Sb and Te; interstitial Nb, Sb and Te; the antisites Nb on Sb, Nb on Te, Sb on Nb, Sb on Te, Te on Nb and Te on Sb. Net charges are in brackets, with any spin. The elements' usual charges are no guide here, so each is taken with its electrons paired at growing charges of both signs, up to one that is too great for it, and beyond 4 only as far as its ions' full charges lead. Unpaired electrons are tried where one of those states has a level for them. A listed state needn't be the defect's stable one anywhere in the gap, and at a high charge may include carriers that the host traps beside it. A defect that rebuilds its bonds in a way that wasn't calculated may cost less, which would make a limit too hopeful. The supercell has 60 atoms, and its images lie 9.9 Å apart. There, at one mean-value k-point, away from Γ, VASP relaxed 224 defect structures with PBEsol, and then, with r²SCAN, each defect's best at each charge that it held. A relaxation stops, often at its first step in the second functional, once it is predicted to gain under 4 meV more in the first or 8 meV in the second, and that gain is counted. One that runs out of steps may have up to 50 meV left. The size correction (after Kumagai and Oba) uses a static permittivity of 24.", "Aligned by the mean electrostatic potential, HSE06's valence-band top lies 0.21 eV below r²SCAN's, and its conduction-band bottom 0.01 eV below r²SCAN's, whose gap is 1.05 eV with the supercell's settings. These values leave out spin–orbit coupling, which narrows the ground state's gap by 0.08 eV. The chemical potentials are bounded by the crystal's competing phases, calculated in our DFT code with r²SCAN at 0 K. Any lower form of its own formula is ignored. These energies put the crystal 6 meV per atom above its competing phases of other formulas, which is within the functional's error, so it is taken as level with them, which narrows the chemical potentials' range or fixes them.", "p-type limit: 0.40 eV, counted from the valence-band top into the gap. With the Fermi level there, Te on Sb (+) costs nothing. This is with chemical potentials, counted from the elements at 0 K, of −0.96 eV for Nb, 0.00 eV for Sb and −0.36 eV for Te, in equilibrium with elemental Sb, solid NbSb₂ from the Materials Project and solid Nb₃SbTe₆ (structure by analogy).", "In that growth, with the Fermi level at the valence-band top, the formation energies, in the order in which the donors would pin it, are −0.40 eV for Te on Sb (+), 1.29 eV for interstitial Nb (4+, spin 1/2), 0.98 eV for interstitial Nb (3+), 1.75 eV for interstitial Nb (5+), 1.82 eV for interstitial Te (4+), 1.49 eV for the Sb vacancy (3+), 1.91 eV for interstitial Sb (3+), 1.29 eV for interstitial Nb (2+, spin 3/2), 0.67 eV for Sb on Te (+), 2.74 eV for Sb on Nb (4+), 1.54 eV for the Sb vacancy (2+, spin 1/2), 1.63 eV for the Te vacancy (2+), 2.47 eV for interstitial Te (3+, spin 1/2), 2.50 eV for Sb on Nb (3+, spin 1/2), 4.35 eV for interstitial Sb (5+), 3.52 eV for Nb on Sb (4+), 2.87 eV for Te on Nb (3+), 2.91 eV for the Nb vacancy (3+), 4.34 eV for interstitial Sb (4+, spin 1/2), 3.27 eV for Nb on Te (3+), 2.38 eV for Sb on Nb (2+), 2.44 eV for the Nb vacancy (2+, spin 1/2), 2.59 eV for Nb on Sb (2+), 2.66 eV for interstitial Sb (2+, spin 1/2), 2.73 eV for Te on Nb (2+, spin 1/2), 1.46 eV for the Sb vacancy (+), 3.05 eV for Nb on Te (2+, spin 1/2), 3.22 eV for interstitial Te (2+), 1.85 eV for the Te vacancy (+, spin 1/2), 2.00 eV for interstitial Nb (+, spin 1), 2.37 eV for Sb on Nb (+, spin 1/2), 2.47 eV for Nb on Sb (+, spin 1/2), 2.49 eV for Nb on Te (+), 2.57 eV for the Nb vacancy (+), 2.68 eV for Te on Nb (+) and 3.58 eV for interstitial Sb (+). Where a defect costs more at a greater charge, by these energies it never takes that charge with the Fermi level in the gap. Te on Sb (+) has 3 Nb at 2.88 Å and 4 Te at 2.96 to 3.31 Å, where Sb had 3 Nb at 2.91 Å and 4 Te at 2.93 to 3.26 Å.", "n-type limit: 0.57 eV, counted from the conduction-band bottom into the gap. With the Fermi level there, Sb on Te (−) costs nothing. This is in the same growth. The limit depends on how stable solid Nb₃SbTe₆ really is, for which only a predicted structure was used.", "In that growth, with the Fermi level at the conduction-band bottom, the formation energies, in the order in which the acceptors would pin it, are −0.57 eV for Sb on Te (−), 1.77 eV for the Nb vacancy (5−), 1.18 eV for the Sb vacancy (3−, spin 1), 1.59 eV for the Sb vacancy (4−, spin 1/2), 2.02 eV for the Sb vacancy (5−), 1.63 eV for the Nb vacancy (4−, spin 1/2), 1.95 eV for the Te vacancy (4−, spin 1), 2.52 eV for the Te vacancy (5−, spin 1/2), 1.63 eV for the Nb vacancy (3−), 1.11 eV for the Sb vacancy (2−, spin 1/2), 1.77 eV for the Te vacancy (3−, spin 1/2), 2.07 eV for Nb on Te (3−), 1.73 eV for the Nb vacancy (2−, spin 1/2), 1.80 eV for the Te vacancy (2−), 1.94 eV for Nb on Te (2−, spin 1/2), 2.08 eV for Sb on Nb (2−), 2.26 eV for Nb on Sb (2−), 1.49 eV for the Sb vacancy (−), 1.91 eV for Nb on Te (−), 2.03 eV for the Te vacancy (−, spin 1/2), 2.12 eV for the Nb vacancy (−), 2.16 eV for Sb on Nb (−, spin 1/2), 2.27 eV for Nb on Sb (−, spin 1/2), 2.56 eV for interstitial Nb (−), 3.00 eV for Te on Nb (−) and 6.90 eV for interstitial Sb (−). Where a defect costs more at a greater charge, by these energies it never takes that charge with the Fermi level in the gap. Sb on Te (−) has 4 Sb at 2.89 to 3.20 Å and 3 Nb at 2.91 Å, where Te had 3 Nb at 2.89 Å and 4 Sb at 2.93 to 3.26 Å.", "The Te vacancy (4+), the Te vacancy (3+), Nb on Sb (3+), Nb on Te (5+), Nb on Te (4+), Sb on Te (3+), Sb on Te (2+), Te on Nb (4+), Te on Sb (3+) and Te on Sb (2+) are left out, since each doesn't hold that charge here, and takes electrons from the valence band or from distant atoms. Interstitial Nb (3−), interstitial Nb (2−), interstitial Sb (3−), interstitial Sb (2−), interstitial Te (2−), interstitial Te (−), Nb on Sb (4−), Nb on Sb (3−), Sb on Nb (4−), Sb on Nb (3−), Sb on Te (3−), Sb on Te (2−), Te on Nb (3−), Te on Nb (2−) and Te on Sb (−) are left out, since each doesn't hold that charge here, and gives electrons to the conduction band or to distant atoms. Whether a defect holds a charge was tested only in PBEsol or r²SCAN, so a state that is left out might be held with the Fermi level between r²SCAN's band edge and HSE06's. A hole or an electron in a wide orbital that is made of a band's own states is taken to move with that band's edge from r²SCAN to HSE06. The formation energies above include that change, which is 0.41 eV for the Nb vacancy (+), 1.23 eV for the Nb vacancy (3+), 0.62 eV for the Nb vacancy (2+, spin 1/2), 0.41 eV for the Sb vacancy (3+), 0.41 eV for the Sb vacancy (2+, spin 1/2), −0.01 eV for interstitial Nb (+, spin 1), 1.23 eV for interstitial Nb (5+), 0.62 eV for interstitial Nb (4+, spin 1/2), −0.01 eV for interstitial Sb (+), 0.41 eV for interstitial Sb (5+), −0.01 eV for interstitial Sb (2+, spin 1/2), 0.21 eV for interstitial Sb (4+, spin 1/2), −0.01 eV for interstitial Te (2+), −0.01 eV for interstitial Te (3+, spin 1/2), 0.41 eV for Nb on Sb (2+), 0.82 eV for Nb on Sb (4+), 0.21 eV for Nb on Sb (+, spin 1/2), 0.82 eV for Nb on Te (3+), 0.62 eV for Nb on Te (2+, spin 1/2), 0.41 eV for Sb on Nb (2+), 0.82 eV for Sb on Nb (4+), 0.62 eV for Sb on Nb (3+, spin 1/2), 0.21 eV for Sb on Nb (+, spin 1/2), 0.41 eV for Sb on Te (+), 0.41 eV for Te on Nb (3+), 0.21 eV for Te on Nb (2+, spin 1/2), −0.01 eV for the Nb vacancy (3−), −0.03 eV for the Nb vacancy (5−), −0.02 eV for the Nb vacancy (4−, spin 1/2), −0.01 eV for the Sb vacancy (3−, spin 1), −0.01 eV for the Sb vacancy (5−), −0.01 eV for the Te vacancy (4−, spin 1), −0.04 eV for interstitial Nb (−), −0.01 eV for interstitial Sb (−), −0.01 eV for Nb on Sb (2−), −0.01 eV for Nb on Sb (−, spin 1/2), −0.01 eV for Nb on Te (3−), −0.01 eV for Nb on Te (2−, spin 1/2), −0.01 eV for Sb on Nb (2−) and −0.01 eV for Te on Nb (−).", "The remaining notes are on the crystal's structure and ground state.", "Without spin–orbit coupling, a narrow gap in r²SCAN of a compound of Sb, Te, Hg or Tl can be too wide as well as too narrow."]}, "run_times": {"this_property": ["Our DFT code, HSE06 single point with band energies (20 atoms, 32 k-points, bands at 4 k-points): 3.6 min on 16 vCPUs (AMD EPYC).", "Our DFT code, r²SCAN single point with band energies (20 atoms, 4×4×4 k-mesh, bands at 4 k-points): 28 s on 4 vCPUs (AMD EPYC).", "Our DFT code, r²SCAN DFPT Γ-point phonons, permittivity and Born charges with their ground state (20 atoms, 4×4×4 k-mesh, further k-points of its own for the field's response): 3.5 min on 16 vCPUs (AMD EPYC).", "pydefect, finite-size charge corrections, 306 runs: 2 to 4 s each on 4 vCPUs, summing to 13 min.", "Its runs, timed or not, include those on the perfect crystal, and any on an element, but not those behind its hull of competing phases."]}}